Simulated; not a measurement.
{"formula": "WP2", "space_group": "Cmc2_1", "property": "electron–phonon coupling and superconductivity", "method": {"name": "Harmonic phonons and their coupling to the electrons by linear response in r²SCAN, without spin–orbit coupling, and then the isotropic Eliashberg equations, with an assumed μ* of 0.13, the conventional value (arXiv:cond-mat/9604124), which we take at the phonons' root mean square energy", "program": "dft", "known_error": "In our tests on 39 superconductors it gave 0.3 to 5.5 times the measured transition temperature, and typically 1.3 times, on 20 its λ was typically 1.5 times the value inferred from experiment, and a few metals that hardly superconduct, or don't, got transitions of up to 12 K."}, "notes": ["The mesh of phonons stands for a supercell 15 Å wide. The electrons' smearing of 0.4 eV, with which the phonons were calculated, can hide a weak charge-density wave. For the sums over the Fermi surface, the phonons and their coupling were interpolated onto a much denser mesh.", "With an eighth of the points on the mesh for the Fermi surface, λ comes out within 1%. The full mesh's density of states is within 3% of the converged one. The phonons' own mesh wasn't refined. At q = (0, 0, 0.5), q = (0, 1, 0.5) and q = (0.5, 0.5, 0.5) in the reciprocal axes of the cell that is given, where a distortion would double the primitive cell, the phonons are merely interpolated, so an instability there could be missed.", "Spin–orbit coupling is left out, which may matter with W.", "A transition temperature of zero means that none was found down to 0.1 K.", "The remaining notes are on the crystal's structure and ground state.", "A real form can lie above another if it is made at high pressure or temperature. DFT can also misrank two forms, as r²SCAN puts rutile above anatase, and hcp Co above bcc."], "values": {"electron_phonon_coupling_lambda": 0.19, "lambda_by_the_element_that_moves": {"W": 0.1, "P": 0.1}, "three_lowest_branches_share_of_lambda_percent": 23, "most_strongly_coupled_share_of_the_zone_that_gives_half_of_lambda_percent": 21, "superconducting_temperature_K": 0.0, "superconducting_temperature_at_other_mu_star_K": {"0.10": 0, "0.16": 0}, "superconducting_temperature_anisotropic_K": 0.0, "sommerfeld_coefficient_with_phonon_enhancement_mJ_per_K2_per_mol_of_formula_units": 1.5, "states_of_both_spins_at_fermi_level_per_eV_per_atom": 0.17, "plasma_energy_eV": 2.4, "root_mean_square_fermi_speed_1e6_m_per_s": 0.43, "coupling_weighted_logarithmic_mean_phonon_energy_meV": 26, "coupling_weighted_root_mean_square_phonon_energy_meV": 33, "lambda_times_mean_square_phonon_energy_meV2": 200, "phonon_energy_below_which_half_of_lambda_lies_meV": 23, "highest_phonon_energy_meV": 68}, "measured": ["The measured Sommerfeld coefficient is 1.5 mJ/K² per mole of formula units, at low temperatures, by heat capacity, on single crystals (Wang et al., arXiv:1708.08877, 2017).", "A measured coefficient includes the enhancement of the electrons' mass by phonons and by spin fluctuations.", "Measured: Sommerfeld coefficient 0.5 mJ/(K² mol of atoms) (at low temperatures, by heat capacity, on single crystals)."], "structure": {"cell": {"a": 3.184, "b": 11.17, "c": 4.99}, "sites": [["W", "4a", 0, 0.0934, 0], ["P", "4a", 0, 0.2994, 0.1986], ["P", "4a", 0, 0.4308, 0.8815]], "relaxed_in": "r²SCAN", "starting_structure": "a measured one from the Crystallography Open Database"}, "ground_state": {"method": "r²SCAN", "program": "dft", "energy_above_hull_meV_per_atom": 15, "magnetic_order": "none"}, "notes_on_the_results": {"notes": ["The remaining notes are on the crystal's structure and ground state.", "The crystal lies 15 meV per atom above another structure of this formula, one from our own calculations in space group P-6m2."]}, "run_times": {"this_property": ["r²SCAN single point, 2 runs (6 atoms): 3 s (135 k-points) and 13 s (1,080 k-points) on 4 vCPUs (AMD EPYC).", "r²SCAN relaxation (6 atoms, 480 k-points, 4 steps): 9 s on 4 vCPUs (AMD EPYC).", "r²SCAN DFPT electron–phonon coupling with its ground state, Boltzmann resistivity and Eliashberg equations (6 atoms, 288 k-points, 36-point q-mesh, 7,776-point fine k- and q-mesh): 12 min on 60 vCPUs (AMD EPYC).", "Together these used 12 vCPU-hours."]}}